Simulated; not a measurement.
{"formula": "YScInAl", "space_group": "P4mm", "property": "orbital make-up of the electronic states", "method": {"name": "r²SCAN, with Löwdin's projections of the states", "program": "our DFT code", "known_error": "In our tests on 61 crystals, our DFT code and VASP agreed within 0.05 eV on a centre and 1 point on a share nine times in ten, but another choice of orbitals often changes a share by 10 to 60% of itself, and typically moves a centre by 0.1 eV, or by 0.3 for an early metal's d and 0.7 for a metal's p."}, "notes": ["Our DFT code projects the states on free atoms' orbitals, made orthogonal by Löwdin's method, and our own script averages over energy, so counts and shares are approximate.", "A shell's centre is the mean energy of the middle 80% of its filled states, over all its element's atoms, and its marks are the means around their 10% and 90% points. Its count includes its share of the bonds, so a formally empty shell has one too.", "Energies are from the Fermi level, and states are counted down to −17 eV. A shell may have gaps between its marks, so its centre is a mean and needn't be a level. Weight in a distant band can pull a mark far out, and the centre too.", "Densities of states are of both spins, and are converged to about 5%, except beside narrow peaks and in dips. Those at the Fermi level are averaged over about 0.1 eV, so beside a steep edge they take in its tail.", "The rest of the states lies in shells that aren't named, such as most elements' outer s, or in no orbital, as between the atoms. Most metals' empty p shells aren't projected on, so their neighbours' counts and shares take in part of that weight.", "The d shells of Y and Sc are wide enough to take in part of the neighbours' states, so their weight in the filled states and at the Fermi level can be too high.", "These states are calculated without spin–orbit coupling, which would split In 5p."], "values": {"filled_shells": {"Y 4d": {"electrons_per_atom": 2.2, "centre_eV": -2.07, "lower_mark_eV": -5.4, "upper_mark_eV": -0.3}, "Sc 3d": {"electrons_per_atom": 1.9, "centre_eV": -1.79, "lower_mark_eV": -5.0, "upper_mark_eV": -0.3}, "In 5s": {"electrons_per_atom": 1.2, "centre_eV": -6.1, "lower_mark_eV": -7.9, "upper_mark_eV": -3.2}, "In 5p": {"electrons_per_atom": 2.3, "centre_eV": -2.58, "lower_mark_eV": -6.0, "upper_mark_eV": -0.9}, "Al 3p": {"electrons_per_atom": 2.3, "centre_eV": -2.49, "lower_mark_eV": -5.5, "upper_mark_eV": -0.9}}, "states_at_the_fermi_level_per_eV_per_atom": 0.45, "mean_states_per_eV_per_atom_in_ranges_from_the_fermi_level": {"−1.5 to 0 eV": 0.51, "−0.3 to 0 eV": 0.52, "0 to 0.3 eV": 0.46, "0 to 1.5 eV": 1.06}, "shares_at_the_fermi_level_percent": {"Sc 3d": 35, "Y 4d": 35, "In 5p": 9, "Al 3p": 7, "In 5s": 2, "the rest": 10}, "states_at_the_fermi_level_per_eV_per_atom_of_its_element": {"Y 4d": 0.63, "Sc 3d": 0.64, "In 5s": 0.04, "In 5p": 0.17, "Al 3p": 0.13}}, "structure": {"cell": {"a": 3.56, "c": 7.205}, "sites": [["Y", "1a", 0, 0, 0], ["Sc", "1a", 0, 0, 0.4785], ["In", "1b", 0.5, 0.5, 0.7169], ["Al", "1b", 0.5, 0.5, 0.2601]], "relaxed_in": "r²SCAN", "starting_structure": "a calculated one from the Alexandria database"}, "ground_state": {"method": "r²SCAN", "program": "our DFT code", "energy_above_hull_meV_per_atom": 70, "magnetic_order": "none"}, "notes_on_the_results": {"notes": ["Within 1.5 eV of the Fermi level the density of states, per eV and atom and averaged over about 0.1 eV, is highest (1.72) at +0.85 eV. Within 1.5 eV of the Fermi level it is lowest (0.37) at +0.05 eV."]}, "run_times": {"this_property": ["Our DFT code, r²SCAN single point with density of states (4 atoms, 500 k-points, 2,916-point k-mesh for the density of states): 26 s on 4 vCPUs (AMD EPYC)."]}}